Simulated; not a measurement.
{"step": "Co(CH2CHCH2)(CO)3* → Co(CH2CHCH)(CO)3* + H*", "face": "CoSi₂(110)", "about": "Part of a network of reactions for the thermal atomic layer deposition of CoSi2 on itself. The slab was cut from the crystal at rev-vdW-DF2's lattice (a = 5.349 Å), and is 7.6 Å thick, with its lowest 60% of atoms held and Co and Si outermost. In rev-vdW-DF2 its surface energy is 16% above that of the lowest face that was tried, (111), at chemical potentials midway between those of the film's equilibria with its two neighbouring solids. In rev-vdW-DF2's tests of this slab with Cl, CO and an adatom, a finer k-mesh than the energies' moved an energy of adsorption by up to 0.03 eV (1.8%), a wider cell (where the site was the same) by 0.02 eV (1.3%), and more held layers by 0.03 eV (1.8%), where the percentages are of those energies' mean size.", "method": "Plane-wave PAW DFT in our DFT code. rev-vdW-DF2 made the structures and vibrations, from starts that learned potentials proposed, and r²SCAN+rVV10, optB88-vdW and RPBE are single points on those structures. optB88-vdW is close kin to rev-vdW-DF2, so their agreement shows little, and RPBE has no dispersion, so it binds large fragments too weakly. A star marks what is adsorbed. Each fragment is alone in its cell on a clean face, where a film that grows is crowded and rough. Energies are electronic, with no zero-point energy unless they say so. The slab is Co40Si80, with its lowest 72 atoms held, in a cell of 1.62 nm² by 27.5 Å, with a dipole correction. Its k-mesh is 2×2 shifted for structures and 2×2 shifted for energies, which are extrapolated from a Gaussian smearing of 0.2 eV. Each energy had a search for lower electronic states. rev-vdW-DF2's also tested for a magnet, and the other methods have spin only where it found one. Wavenumbers are with the slab held still, so by the reduced mass the stretch of a bond to one of its atoms is too low, by up to about half where that atom is much the lighter. Reactants and products are each at their lowest found, and apart, from runs that aren't among those timed here. For a metal complex that any cycle doses, a whole silane, H2, O2, O3 and N2O, that is only among the forms in which it lands from the gas. Free molecules and solids were relaxed in rev-vdW-DF2 too, in cells and meshes of their own, and each method has one cutoff for them and the slab. Atoms count as bonded within 1.22 times the sum of their covalent radii plus 0.1 Å, and hollows of different stacking aren't told apart.", "search": "The learned potential PET-MAD began 18 scans and 40 guesses with the bonds half made, and refined the lowest, which it also tried at 24 other places. Another learned potential climbed from 32 copies of the lowest tops. DFT tried 3 of the lowest paths, and a lower one may exist. Moves between sites and conformers are taken to be faster than the step. One calculator jumped between all these structures, which is the likely cause of any warning on its trajectory's energy.", "known_errors": ["Against 15 barriers of small molecules on Ru, Rh, Ir and NiAl, derived from measurements (three are those of functionals that match molecular beams, one of them RPBE), the mean absolute error was 0.41 eV (46% of the mean size) in rev-vdW-DF2, 0.50 (55%) in r²SCAN+rVV10, 0.35 (39%) in optB88-vdW and 0.16 (18%) in RPBE. On average rev-vdW-DF2 put the 7 from the gas 0.56 eV (77%) too low, the 5 splittings on the surface 0.29 eV (31%) too low and the 3 recombinations 0.28 eV (22%) too high. In rev-vdW-DF2, 29 differences between them of over 0.2 eV (0.87 on average) were 58% off, and 86% had the right sign. So rev-vdW-DF2 missed our pass mark (0.2 eV and 25%, with differences under 50% off and 85% right in sign). RPBE met it. Trends between faces are barely tested. No measured case had a halogen, a precursor or a large ligand, or was on Mo or a silicide.", "In all 26 whole reactions that were checked against tabulated enthalpies (of metal halides, carbonyls and RuO₄), all four methods put the way from the gaseous precursor to the film too far uphill, by a mean 1.6 to 1.9 eV a molecule (47% to 57% of the mean size). Their spread doesn't show this error, and how it's shared among the steps is unknown.", "A random 162 steps were searched again on PET-MAD alone, about three times as hard and from another seed. In rev-vdW-DF2 its top was over 0.1 eV lower (about 14% of a typical barrier) in 24, and that much higher in 11. Only 10 of the lower ones were converged saddles that lead to the products, and those were at most 0.5 eV lower.", "As a test of the program alone, VASP made r²SCAN+rVV10 single points on the same structures for 1099 steps of smaller fragments without spin. Its barriers differed from our DFT code's by a mean 0.004 eV (0.6% of their mean size), and by at most 0.03."], "outcome": "The top is a saddle that was converged on DFT's forces, with a negative curvature along its mode. DFT relaxations from its two sides gave the structures before and after it. Those could stop at 0.05 eV/Å, so either may be a shelf and no true minimum.", "top_above_the_reactants_eV": {"rev-vdW-DF2": 0.1, "r²SCAN+rVV10": -0.17, "optB88-vdW": 0.36, "RPBE": 1.09, "range": "1.26 eV, 293% of their mean size (0.53 eV without RPBE)"}, "top_above_the_free_molecule_eV": {"rev-vdW-DF2": -0.43, "r²SCAN+rVV10": -0.81, "optB88-vdW": -0.31, "RPBE": 1.39, "range": "2.20 eV, 299% of their mean size (0.50 eV without RPBE)", "signs": "differ, but only by RPBE's"}, "reaction_energy_eV": {"rev-vdW-DF2": -1.52, "r²SCAN+rVV10": -2.07, "optB88-vdW": -1.25, "RPBE": -0.62, "range": "1.45 eV, 106% of their mean size (0.82 eV without RPBE)", "signs": "agree"}, "rates": {"about": "By transition-state theory, at kT/h over the highest in free energy of the top and the two sides, with no tunnelling, diffusion or count of equivalent paths. Where two fragments meet, a constant is per site, and is to be multiplied by both coverages. The adsorbate's atoms vibrate harmonically on a rigid slab, with imaginary modes and those under 50 cm⁻¹ raised to that, which understates the entropy of what is loosely bound.", "°C": [200, 300, 400], "forward": {"rev-vdW-DF2_zero_point_change_to_the_top_eV": -0.15, "rev-vdW-DF2_prefactor_over_the_top_at_300_°C_per_s": "4.2e+10", "log10_rate_constant_per_s": {"rev-vdW-DF2": [11.2, 11.1, 11.0], "r²SCAN+rVV10": [13.0, 13.1, 13.0], "optB88-vdW": [8.4, 8.8, 9.1], "RPBE": [0.7, 2.4, 3.7], "range": [12.3, 10.7, 9.3], "range_without_RPBE": [4.6, 4.3, 3.9]}}, "backward": {"rev-vdW-DF2_zero_point_change_to_the_top_eV": -0.04, "rev-vdW-DF2_prefactor_over_the_top_at_300_°C_per_s": "3.9e+13", "log10_rate_constant_per_s": {"rev-vdW-DF2": [-3.4, -0.4, 1.8], "r²SCAN+rVV10": [-7.5, -3.2, -0.4], "optB88-vdW": [-3.3, -0.3, 1.9], "RPBE": [-4.3, -1.1, 1.1], "range": [4.2, 2.9, 2.3], "range_without_RPBE": [4.2, 2.9, 2.3]}}, "from_the_gas": {"about": "Of an ideal gas that is trapped at every collision, and then either leaves or takes this step, on 15 sites a nm².", "collisions_per_site_and_s_at_10_Pa": [6000.0, 5400.0, 5000.0], "log10_chance_per_collision": {"rev-vdW-DF2": [-1.0, -1.8, -2.4], "r²SCAN+rVV10": [0.0, 0.0, -0.1], "optB88-vdW": [-2.2, -2.8, -3.3], "RPBE": [-20.3, -17.8, -16.0], "range": [20.3, 17.8, 15.9], "range_without_RPBE": [2.2, 2.8, 3.2]}}}, "in_rev-vdW-DF2": {"apart": {"Co(CH2CHCH2)(CO)3*": "no bond to the slab", "Co(CH2CHCH)(CO)3*": "Co to 1 Co and 1 Si; C to 1 Co and 1 Si (×2); C to 1 Si; O to 1 Si", "H*": "H to 1 Co and 1 Si"}, "along_the_path": {"before": {"eV_against_the_top_on_the_structures_mesh": -0.35, "parting_C7–H9_Å": 1.16, "bonded": "Co to 2 Si; C to 1 Co and 1 Si (×2); H to 1 Co; O to 1 Co"}, "top": {"eV_against_the_top_on_the_structures_mesh": 0.0, "parting_C7–H9_Å": 1.69, "bonded": "Co to 2 Si; C to 1 Co and 1 Si (×2); H to 1 Co; O to 1 Co"}, "after": {"eV_against_the_top_on_the_structures_mesh": -0.34, "parting_C7–H9_Å": 2.81, "bonded": "Co to 2 Si; C to 1 Co and 1 Si (×2); H to 1 Co and 1 Si; O to 1 Co"}}, "at_the_top": {"bonds_to_the_slab_Å": {"Co1–Si(s)": [2.52, 2.63], "C7–Si(s)": [1.9], "C7–Co(s)": [2.09], "H9–Co(s)": [1.5], "C10–Co(s)": [2.04], "C10–Si(s)": [2.08], "O11–Co(s)": [2.08]}, "own_bonds_Å": {"Co1–C2": 2.17, "Co1–C5": 2.18, "C2–C5": 1.4, "C5–C7": 1.46, "Co1–C10": 1.85, "C10–O11": 1.22, "Co1–C12": 1.78, "C12–O13": 1.15, "Co1–C14": 1.78, "C14–O15": 1.15}, "bader_charge_e": -1.5, "bader_charges_e": {"Co1": 0.48, "C2": -0.11, "C5": -0.12, "C7": -0.74, "C10": 0.31, "O11": -1.06, "C12": 0.91, "O13": -1.12, "C14": 0.98, "O15": -1.1}, "work_function_eV": {"clean": 5.1, "with_it": 4.92}, "d_band_centre_of_the_bonded_atoms_when_clean_eV": -1.15, "largest_move_of_a_slab_atom_Å": 0.25, "wavenumbers_cm-1": "737i 37 58 67 80 90 125 132 133 162 239 286 298 321 326 381 386 402 454 470 471 481 497 514 556 570 631 764 893 925 958 991 1110 1184 1260 1378 1476 1554 1932 1977 2025 2973 3004 3021 3109", "structure_Å": "Co1 0.00 0.00 2.19; C2 -1.73 -1.14 2.82; H3 -1.62 -1.61 3.80; H4 -2.58 -0.46 2.71; C5 -1.19 -1.75 1.68; H6 -1.62 -1.38 0.75; C7 -0.53 -3.04 1.51; H8 -0.42 -3.66 2.41; H9 1.15 -2.85 1.54; C10 1.76 0.17 1.65; O11 2.87 0.21 2.17; C12 -0.57 1.61 2.69; O13 -0.88 2.64 3.12; C14 0.66 -0.61 3.73; O15 1.09 -0.97 4.74; Si(s) -1.25 0.89 0.05; Si(s) 0.93 -0.74 -0.03; Co(s) 0.98 -3.04 0.06; Si(s) -1.22 -3.96 0.00; Co(s) 3.11 0.11 0.11"}}, "notes": ["Co(CH2CHCH2)(CO)3* is taken as it lands from the gas, with no full bond from its Co to the slab. A form with one may be much lower, and may be the one in which it lands on another face.", "Whatever has over nine atoms other than H is in a wider cell than the rest. Each energy is taken against its own cell's clean slab.", "In RPBE the reactant lies above the free molecule at this structure, so that method's rates here mean little.", "In r²SCAN+rVV10 the top lies below the reactants or the products, so the barrier is only the rise to the higher of those."], "run_times": ["a search for a fragment's poses with the learned potential PET-MAD (135 atoms): 2,469 s on 16 vCPUs (Intel Xeon).", "a search for a step's saddles with the learned potential PET-MAD (135 atoms): 2,768 s on 16 vCPUs (AMD EPYC).", "rev-vdW-DF2 search for a saddle and its ends in our DFT code, with the learned potential PET-MAD choosing the steps, 2 runs (135 atoms): 1,881 to 3,009 s each on 16 vCPUs (AMD EPYC, Intel Xeon).", "rev-vdW-DF2 relaxation of a slab in our DFT code (120 atoms): 55 s on 16 vCPUs (AMD EPYC).", "rev-vdW-DF2 single point on a slab in our DFT code, with a search for lower electronic states, 3 runs (120 to 135 atoms): 70 to 1,487 s each on 16 vCPUs (AMD EPYC, Intel Xeon).", "r²SCAN+rVV10 single point on a slab in our DFT code, with a search for lower electronic states, 2 runs (120 to 135 atoms): 239 to 292 s each on 16 vCPUs (AMD EPYC).", "optB88-vdW single point on a slab in our DFT code, with a search for lower electronic states, 2 runs (120 to 135 atoms): 33 to 215 s each on 16 vCPUs (AMD EPYC, Intel Xeon).", "RPBE single point on a slab in our DFT code, with a search for lower electronic states, 2 runs (120 to 135 atoms): 39 to 49 s each on 16 vCPUs (AMD EPYC).", "searches for saddles and their ends with a learned potential, and not DFT (135 atoms): 39 s on one shared H100.", "rev-vdW-DF2 force constants of an adsorbate by finite differences in our DFT code, 3 runs (135 atoms): 812 to 1,215 s each on 16 vCPUs (AMD EPYC, Intel Xeon)."]}